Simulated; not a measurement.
{"formula": "TlCaTiCl6", "space_group": "C2/c", "property": "orbital make-up of the electronic states", "method": {"name": "r²SCAN+U+rVV10 (U = 1.4 eV on Ti), with Löwdin's projections of the states", "program": "our DFT code", "known_error": "In our tests on eleven compounds of Cr to Ni, VASP's U, which acts on other orbitals than our DFT code's, gave the d states 1 to 9 points more of the valence edge, in one made the lowest empty state another band's, and moved the d states' centre up by up to 0.4 eV and the anion's p down by up to 0.6 in the five where those were compared, while another choice of orbitals often changes a share by 10 to 60% of itself."}, "notes": ["Our DFT code projects the states on free atoms' orbitals, made orthogonal by Löwdin's method, and our own script averages over energy, so counts and shares are approximate.", "A shell's centre is the mean energy of the middle 80% of its filled states, over all its element's atoms, and its marks are the means around their 10% and 90% points. Its count includes its share of the bonds, so a formally empty shell has one too.", "Energies are from the valence-band top, and states are counted down to −17 eV. A shell may have gaps between its marks, so its centre is a mean and needn't be a level. Weight in a distant band can pull a mark far out, and the centre too.", "The U lowers the filled states of the shell that it acts on and raises the empty ones, so these figures depend on its size.", "The shares of the highest filled and the lowest empty state are means over any states that are degenerate with them. Those within 0.3 eV can differ, since a flatter band nearby can outweigh that state.", "The rest of the states lies in shells that aren't named, such as most elements' outer s, or in no orbital, as between the atoms. Most metals' empty p shells aren't projected on, so their neighbours' counts and shares take in part of that weight.", "The empty d shell of Ca is projected on for the shares, and not for the counts.", "The d shell of Ca is wide enough to take in part of the neighbours' states, so its weight in the filled states can be too high.", "These states are calculated without spin–orbit coupling, which would split Tl 6p.", "The remaining notes are on the crystal's structure and ground state.", "In our tests on five chlorides and bromides, the gap in r²SCAN with a U was up to 1.5 eV too narrow.", "r²SCAN+U+rVV10 can choose the wrong magnetic order, or give one to a crystal that really has none.", "A U can give moments to a compound with one d electron that really has none, as it does the metal SrVO₃, and VO₂, whose ions really pair.", "With a U, an order of the d orbitals can distort a crystal far more than it really does."], "caution": "The crystal's structure or ground state is in some doubt; see the notes after the results.", "values": {"filled_shells": {"Tl 6s": {"electrons_per_atom": 2.0, "centre_eV": -3.69, "lower_mark_eV": -5.4, "upper_mark_eV": -1.3}, "Tl 6p": {"electrons_per_atom": 0.7, "centre_eV": null, "lower_mark_eV": null, "upper_mark_eV": -2.5}, "Ti 3d": {"electrons_per_atom": 2.4, "centre_eV": -2.56, "lower_mark_eV": null, "upper_mark_eV": -0.1}, "Cl 3p": {"electrons_per_atom": 5.6, "centre_eV": -3.05, "lower_mark_eV": -4.2, "upper_mark_eV": -2.0}}, "shares_within_0.3_eV_of_the_valence_band_top_percent": {"Ti 3d": 75, "Cl 3p": 21, "Tl 6s": 1, "Tl 6p": 1, "Ca 3d": 1, "the rest": 1}, "shares_within_0.3_eV_of_the_conduction_band_bottom_percent": {"Ti 3d": 86, "Cl 3p": 10, "Tl 6p": 1, "Ca 3d": 1, "the rest": 2}, "shares_of_the_highest_filled_state_percent": {"Ti 3d": 69, "Cl 3p": 24, "Tl 6s": 4, "Ca 3d": 1, "the rest": 2}, "shares_of_the_lowest_empty_state_percent": {"Ti 3d": 85, "Cl 3p": 7, "Tl 6p": 5, "Ca 3d": 1, "the rest": 3}, "other_spins_edge_below_the_valence_band_top_eV": 0.91, "other_spins_edge_above_the_conduction_band_bottom_eV": 0.62, "top_and_bottom_have_opposite_spins": false}, "structure": {"cell": {"a": 6.825, "b": 11.694, "c": 13.176, "beta": 90.46}, "sites": [["Tl", "4a", 0, 0, 0], ["Ca", "4e", 0, 0.3322, 0.25], ["Ti", "4e", 0, 0.6681, 0.25], ["Cl", "8f", 0.1285, 0.4849, 0.859], ["Cl", "8f", 0.1653, 0.1954, 0.8599], ["Cl", "8f", 0.209, 0.1774, 0.3589]], "relaxed_in": "r²SCAN+U+rVV10 (U = 1.4 eV on Ti)", "starting_structure": "a calculated one from the Alexandria database"}, "ground_state": {"method": "r²SCAN+U+rVV10", "program": "our DFT code", "energy_above_hull_meV_per_atom": 33, "magnetic_order": "ferromagnetic", "kind_of_order_is_decided_in_this_method": false}, "notes_on_the_results": {"notes": ["Part of Tl 6p lies far down, among the s bands, which pull its lower mark down to −15.3 eV, and can pull its centre too, which comes out at −6.14 eV, so neither is given as a value.", "Part of Ti 3d lies far down, among the s bands, which pull its lower mark down to −7.1 eV, so that isn't given as a value.", "The remaining notes are on the crystal's structure and ground state.", "The crystal's relaxation began in space group P-31c with 18 atoms in the primitive cell, and didn't keep that symmetry.", "The magnetic order is undecided, since the lowest states are too close to rank with confidence.", "The gap depends on the order: in r²SCAN+U+rVV10 and on the same k-points, another state, with opposed spins and no net moment, has a gap that is 0.11 eV wider.", "The electrons with a U may settle in several states, and this is the lowest that a search found in this cell."]}, "run_times": {"this_property": ["Our DFT code, r²SCAN+U+rVV10 single point with density of states, 2 runs (18 atoms, 75 k-points, 500-point k-mesh for the density of states, spin-polarised): 3.2 to 3.5 min each on 16 vCPUs (Intel Xeon).", "Of these, the runs added for the analysis of the shells (methods run: r²SCAN+U+rVV10) used 51 vCPU-minutes.", "Of these, the runs added for the analysis of the band edges (methods run: r²SCAN+U+rVV10) used 57 vCPU-minutes.", "A calculation may also rest on runs that weren't added for it."]}}